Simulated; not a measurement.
{"formula": "Rb2WBr2F4", "space_group": "I4/mmm", "property": "Bader charges", "method": {"name": "r²SCAN+U+rVV10 (U = 3 eV on W), with Bader's analysis of the density", "program": "our DFT code", "known_error": "In our tests on over 100 crystals, our DFT code's and VASP's mean charges of an element differed by 0.01 e in the median, and by about 0.3 e at most, in perchlorates, where our DFT code's match a calculation with all the electrons."}, "notes": ["A Bader charge is not an oxidation state: in a salt it's usually smaller, and in an alloy it also counts how the atoms share the space.", "Our own script averages the atoms' charges, and gives any maximum of the density on a bond between two like atoms of a non-metal or metalloid to those atoms.", "The values leave out spin–orbit coupling.", "The remaining notes are on the crystal's structure and ground state.", "The magnetic orders were compared without spin–orbit coupling, which is strong on W, and can change which is lowest.", "r²SCAN+U+rVV10 can choose the wrong magnetic order, or give one to a crystal that really has none."], "caution": "The crystal's structure or ground state is in some doubt; see the notes after the results.", "values": {"mean_charges_e": {"Rb": 0.89, "W": 2.46, "Br": -0.61, "F": -0.75}, "mean_basin_volumes_Å3": {"Rb": 27.6, "W": 12.0, "Br": 35.0, "F": 16.8}}, "structure": {"cell": {"a": 6.825, "c": 8.81}, "sites": [["Rb", "4d", 0, 0.5, 0.25], ["W", "2a", 0, 0, 0], ["Br", "4e", 0, 0, 0.2927], ["F", "8h", 0.202, 0.202, 0]], "relaxed_in": "r²SCAN+U+rVV10 (U = 3 eV on W)", "starting_structure": "a calculated one from the Alexandria database"}, "ground_state": {"method": "r²SCAN+U+rVV10", "program": "our DFT code", "energy_above_hull_meV_per_atom": 14, "magnetic_order": "antiferromagnetic"}, "notes_on_the_results": {"notes": ["The remaining notes are on the crystal's structure and ground state.", "The gap in r²SCAN+U+rVV10 may be too narrow, but a U on Mo or W can also open a gap in a crystal that is really a metal."]}, "run_times": {"this_property": ["Our DFT code, r²SCAN+U+rVV10 single point with Bader charges (18 atoms, 96 k-points, spin-polarised): 60 s on 16 vCPUs (Intel Xeon)."]}}